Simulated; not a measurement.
{"formula": "Ti12IrIn3", "space_group": "P4/mmm", "property": "plasma frequency and Fermi velocity", "method": {"name": "r²SCAN", "program": "The DFT code and BoltzTraP2 26.3.1", "known_error": "In our tests on 28 metals, its plasma frequencies missed the measured ones by 13% in the median and were mostly too high, most of all in the magnets Fe and FeSn, at 1.7 and 2.6 times the measured."}, "notes": ["BoltzTraP2 interpolated the bands from 462 irreducible k-points. The sums over the Fermi surface are at 300 K, without spin–orbit coupling. The plasma frequency is Drude's, unscreened. All electrons are taken to have one mean free path λ, which isn't calculated. Correlations that make electrons heavier are left out.", "These are the figures of the magnetic order that is given, and can change much with that order.", "The remaining notes are on the crystal's structure and ground state.", "r²SCAN can give a metal moments that are too large, or that the real one lacks, and can choose the wrong order."], "caution": "The crystal's structure or ground state is in some doubt; see the notes after the results.", "structure": {"cell": {"a": 4.321, "c": 15.362}, "sites": [["Ti", "1a", 0, 0, 0], ["Ti", "1b", 0, 0, 0.5], ["Ti", "2g", 0, 0, 0.2344], ["Ti", "4i", 0, 0.5, 0.1069], ["Ti", "4i", 0, 0.5, 0.3679], ["Ir", "1c", 0.5, 0.5, 0], ["In", "1d", 0.5, 0.5, 0.5], ["In", "2h", 0.5, 0.5, 0.2391]], "relaxed_in": "r²SCAN", "starting_structure": "a calculated one from the Alexandria database"}, "values": {"plasma_frequency_eV": 1.9, "rms_fermi_velocity_1e5_m_per_s": 1.77, "resistivity_times_mean_free_path_1e-16_ohm_m2": 27.6, "lowest_plasma_frequency_eV": 1.58, "highest_plasma_frequency_eV": 2.05, "resistivity_times_mean_free_path_along_best_axis_1e-16_ohm_m2": 24.6, "resistivity_times_mean_free_path_along_worst_axis_1e-16_ohm_m2": 36.6, "spin_polarisation_of_current_percent": 36}, "ground_state": {"method": "r²SCAN", "program": "dft", "energy_above_hull_meV_per_atom": 34, "magnetic_order": "ferromagnetic", "kind_of_order_is_decided_in_this_method": false}, "notes_on_the_results": {"notes": ["The plasma frequency is 2.05 eV in the ab plane and 1.58 along c, with a root mean square of 1.90.", "The resistivity times λ is 24.6 × 10⁻¹⁶ Ω m² in the ab plane and 36.6 along c, with a harmonic mean of 27.6.", "The mean plasma frequency is 1.57 eV for the majority spin and 1.07 eV for the minority spin, which add in squares. In these sums the two spins have 0.54 and 0.26 states per eV and atom, with root-mean-square velocities of 1.77 and 1.76 × 10⁵ m/s. With one relaxation time, the current's spin polarisation is 36%, in favour of the majority spin.", "The remaining notes are on the crystal's structure and ground state.", "The magnetic order is undecided, since the lowest states are too close to rank with confidence."]}, "run_times": {"this_property": ["r²SCAN single point with band energies, 7 runs (16 atoms, 324 k-points, spin-polarised): from 31 s (bands at 40 k-points) to 78 s (bands at 320 k-points) on 16 vCPUs, summing to 6.0 min.", "BoltzTraP2, band interpolation and Boltzmann transport, 4 runs (16 atoms, 26 bands): from 5 s (40 irreducible k-points) to 6 s (462 irreducible k-points) on 4 vCPUs, summing to 22 s.", "Together these used 97 vCPU-minutes."]}}